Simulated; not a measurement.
{"formula": "VMnCoSi", "space_group": "F-43m", "property": "relaxed structure and formation energy", "method": {"name": "r²SCAN", "program": "dft", "known_error": "On magnetic metals in our tests, it missed measured formation enthalpies by 0.08 eV per atom and volumes by 2% on average. Its competing phases and elements may have used any of our builds. Put on one zero, their energies agreed within 0.13 meV per atom in nine of ten, but about one magnetic run in fifty ended in another state."}, "notes": ["A learned potential took the relaxation's first steps, and DFT finished it. No distortion of lower symmetry was looked for, except any that an order of spins or orbitals brings, so the crystal may be unstable against one.", "The hull is built from a list of measured and predicted phases of these elements, in the same method. Most of those were relaxed by a learned potential and then loosely by DFT, which in a few left the potential's cell as it was.", "In our tests the cohesive energies of 22 transition metals missed by 0.4 eV per atom on average, and a compound carries its elements' errors in proportion.", "The states at the Fermi level are averaged over about 0.1 eV.", "Our list of phases has no other structure of this formula, so none was compared.", "r²SCAN puts the magnetic metals Cr, Fe and Co too low in energy beside many of their compounds, so one that has been made can seem unstable, most of all where that element is among its competing phases. In our tests, the formation energies of CoSb, Co₂P, Zr₂Co, HfCo₂, FeGe, FeSi and Cr₃Si lay about 0.1 to 0.2 eV per atom above measured ones, but those of Pt's alloys with Cr or Fe (CrPt₃, FePt, FePt₃ and Fe₃Pt) lay about as far below.", "r²SCAN can give a metal moments that are too large, or that the real one lacks, and can choose the wrong order."], "structure": {"cell": {"a": 5.621}, "sites": [["V", "4a", 0, 0, 0], ["Mn", "4c", 0.25, 0.25, 0.25], ["Co", "4d", 0.75, 0.75, 0.75], ["Si", "4b", 0.5, 0.5, 0.5]], "relaxed_in": "r²SCAN", "before_relaxation": {"source": "a calculated one from the Open Quantum Materials Database", "space_group": "F-43m", "cell": {"a": 5.623}, "sites": [["V", "4a", 0, 0, 0], ["Mn", "4c", 0.25, 0.25, 0.25], ["Co", "4d", 0.75, 0.75, 0.75], ["Si", "4b", 0.5, 0.5, 0.5]]}}, "values": {"formation_energy_eV_per_atom": -0.4, "energy_above_hull_meV_per_atom": 85, "cohesive_energy_eV_per_atom": 4.72, "band_gap_eV": 0.0, "states_at_fermi_level_per_eV_per_atom": 0.52, "unenhanced_sommerfeld_coefficient_mJ_per_K2_per_mol_of_atoms": 1.22, "density_g_per_cm3": 7.21, "volume_Å3_per_atom": 11.1, "magnetic_order": "ferrimagnetic", "kind_of_order_is_decided_in_this_method": true, "net_moment_μB_per_formula_unit": 1.0, "dimensions_of_bonding": 3, "is_polar": false, "nearest_neighbours_Å": {"Co–Si": 2.43, "Mn–Si": 2.43, "V–Mn": 2.43}, "neighbours": {"V": "4 Mn at 2.43 Å, 4 Co at 2.43 Å and 6 Si at 2.81 Å", "Mn": "4 Si at 2.43 Å, 4 V at 2.43 Å and 6 Co at 2.81 Å", "Co": "4 Si at 2.43 Å, 4 V at 2.43 Å and 6 Mn at 2.81 Å", "Si": "4 Mn at 2.43 Å, 4 Co at 2.43 Å and 6 V at 2.81 Å"}, "shortest_distances_of_other_pairs_Å": {"V–V": 3.97, "Mn–Mn": 3.97, "Co–Co": 3.97, "Si–Si": 3.97}, "lowest_mixture_of_other_formulas": [{"formula": "V5Si3", "space_group": "I4/mcm", "share_of_atoms": 0.375, "formation_energy_eV_per_atom": -0.622, "structure_is_from": "the Materials Project"}, {"formula": "Co2MnSi", "space_group": "Fm-3m", "share_of_atoms": 0.375, "formation_energy_eV_per_atom": -0.49, "structure_is_from": "the Materials Project"}, {"formula": "Mn2Co", "space_group": "I4/mmm", "share_of_atoms": 0.188, "formation_energy_eV_per_atom": -0.227, "structure_is_from": "our own calculations"}, {"formula": "Mn2VSi", "space_group": "Fm-3m", "share_of_atoms": 0.062, "formation_energy_eV_per_atom": -0.402, "structure_is_from": "the Materials Project"}], "energy_above_that_mixture_meV_per_atom": 85}, "notes_on_the_results": {"notes": ["The formation energy is relative to bcc V, antiferromagnetic δ-Mn (lower in r²SCAN than its usual form), ferromagnetic fcc Co (lower in r²SCAN than its usual form) and diamond Si."]}, "run_times": {"relaxation_and_ground_state": ["The learned potential PET-OMat, first guess at the structure, which DFT may not use (4 atoms): 9 s on 4 vCPUs (Intel Xeon).", "r²SCAN single point, 3 runs (4 atoms, spin-polarised): from 13 s (6×6×6 k-mesh) to 34 s (864 k-points, light settings) on 4 vCPUs, summing to 60 s.", "r²SCAN relaxation, 2 runs (4 atoms, spin-polarised): 11 s (9×9×9 k-mesh, 7 steps) and 22 s (1,024 k-points, 4 steps) on 4 vCPUs.", "r²SCAN relaxation, 4 runs (spin-polarised): from 9 s (4 atoms, 17×17×17 k-mesh, 4 steps) to 14 s (8 atoms, 490 k-points, 7 steps) on 16 vCPUs, summing to 50 s.", "r²SCAN single point, 16 runs (light settings): from 5 s (4 atoms, 9×9×9 k-mesh) to 36 s (8 atoms, 432 k-points, spin-polarised) on 4 vCPUs, summing to 4.0 min.", "r²SCAN single point (8 atoms, 2,744 k-points, spin-polarised): 23 s on 16 vCPUs (Intel Xeon).", "r²SCAN single point with band energies, 3 runs (4 atoms, 5,488 k-points, spin-polarised): from 13 s (bands at 12 k-points) to 21 s (bands at 177 k-points) on 4 vCPUs (AMD EPYC), summing to 47 s.", "Together these used 45 vCPU-minutes."]}}